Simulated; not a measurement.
{"title": "The residual resistivity of Ni3Si (L12) with a long-range order of 0.74", "composition, at.%": {"Si": 25.0, "Ni": 75.0}, "the perfect crystal": "Ni3Si (L12), Pm-3m (221)", "series": ["The residual resistivity of Ni3Si (L12) as it loses its order", "The residual resistivity of silicides with a long-range order of about 0.75"], "method": "The Kubo–Greenwood formula, summed by our own script on the levels and velocities of plane-wave PAW DFT in VASP 6.6.1, in PBEsol, r²SCAN and LDA, all on structures that PBEsol relaxed at 400 eV on 2×2×2 k-points. Each method has one self-consistent run on each cell, on 8 other inequivalent k-points, at 400 eV, with a Gaussian smearing of 0.1 eV and the PBE PAW datasets Si and Ni. The moments are collinear and began parallel, but were free to turn over, and no other magnetic order was tried. Each spin's resistivity is fitted alone, and the two are combined in parallel, as if no spin flipped. PBEsol comes first, since r²SCAN tends to overestimate metals' moments. Since weak moments are easily lost, each run's charge first settled without spin, and moments of 0.4 μB on each Ni then had 20 steps of plain mixing, before Pulay's. The atoms' relaxation lacked that care, and may have had smaller moments or none. The perfect crystal was run without spin. A periodic cell conducts perfectly by itself, so each one's conductivity, as a mean over directions, was summed with an added scattering rate η of 0.1 to 0.5 eV (a Lorentzian's half width), and fitted to 1/(ρ + aη) + cη. The result is the cells' mean ρ, and the extrapolation is our own. The atoms are at rest, so it leaves out phonons, as well as grain boundaries, surfaces, spin–orbit coupling and localisation beyond the cell.", "structures found by": "Three supercells of different shapes each had 52 Si and 156 Ni sites. In each, 10 random atoms of each element swapped places. The long-range order is 1 less the shares of each element's sites that hold the other, so that 0 is random. Each cell was shaken and relaxed on the learned potential PET-MAD, and PBEsol then relaxed its atoms and its cell. The disorder is frozen in, and wasn't annealed. We didn't calculate whether the crystal would hold so much, or would hold it in this form, so a real film may instead have other defects, clusters or a second phase.", "our tests": "We compared about 680 of our results with about 3 defects for each 100 sites, in PBEsol, with the dilute limit by another method and program, which they needn't match exactly. In hosts with ample carriers, about 530 defects with no spin gave a median of 0.99 times that limit, with four fifths between 0.78 and 1.22 times, and all between 0.3 and 2.5. Another 70 weak scatterers, whose limit is under 5 µΩ·cm, gave 0.8 to 2.3 times, and 34 that were run with spin 0.2 to 1.9. In semimetals and other hosts with few carriers, 46 gave 0.1 to 3.3 times. That leaves out the cases that we call unresolved and ten whose guests lay in another place, and no larger amount was compared. The functionals share these errors, so their spread is no bound on them.", "lab check": "This method narrowly passed its lab check on crystals. r²SCAN (or PBEsol, for three with moments) was off by a factor of 1.32 on average, where our limit for passing is 1.35, against the measured residual resistivities of 21 crystals with 2 to 26% of vacancies or solutes. It gave 0.6 to 1.3 times the measured value, but 3.5 times for one nitride whose perfect crystal is unstable. It put in the right order all ten pairs that differ only in amount, and whose measured values differ by over 20%. None had interstitials or exchanged atoms, and none was of NiAl, TiN, Ru, Mo, Rh or Ir.", "doubts": ["Its moments began parallel, and its electrons' spins never flip. Unaligned moments or spin–orbit coupling could raise the value. r²SCAN tends to overestimate metals' moments.", "Some of these results are doubtful; see the notes after them."], "results": {"PBEsol": {"the residual resistivity, in µΩ·cm": 128, "the same from each cell alone, µΩ·cm": [125, 131, 126], "the same from η of 0.2 to 0.6 eV, µΩ·cm": 132, "the same for each spin alone, along the starting moments and against them, as a mean over the cells with spin, µΩ·cm": [250, 260], "the same for the perfect crystal, which should give zero, µΩ·cm": 45.7, "states at the Fermi level, per eV and atom": 0.64, "the perfect crystal's states there": 0.49, "energy over the perfect crystal, eV per atom": 0.095, "mean and largest size of an atom's moment, μB": [0.02, 0.37], "each cell's net moment and the sum of its atoms' moments' sizes, μB": [[3.2, 3.2], [4.5, 4.5], [3.9, 4.0]]}, "r²SCAN": {"the residual resistivity, in µΩ·cm": 135, "the same from each cell alone, µΩ·cm": [140, 141, 125], "the same from η of 0.2 to 0.6 eV, µΩ·cm": 142, "the same for each spin alone, along the starting moments and against them, as a mean over the cells with spin, µΩ·cm": [250, 300], "the same for the perfect crystal, which should give zero, µΩ·cm": 34.9, "states at the Fermi level, per eV and atom": 0.58, "the perfect crystal's states there": 0.51, "energy over the perfect crystal, eV per atom": 0.091, "mean and largest size of an atom's moment, μB": [0.08, 0.86], "each cell's net moment and the sum of its atoms' moments' sizes, μB": [[17.0, 17.8], [16.6, 17.4], [13.6, 14.6]]}, "LDA": {"the residual resistivity, in µΩ·cm": 125, "the same from each cell alone, µΩ·cm": [123, 128, 125], "the same from η of 0.2 to 0.6 eV, µΩ·cm": 129, "the same for each spin alone, along the starting moments and against them, as a mean over the cells with spin, µΩ·cm": [250, 250], "the same for the perfect crystal, which should give zero, µΩ·cm": 47.8, "states at the Fermi level, per eV and atom": 0.64, "the perfect crystal's states there": 0.48, "energy over the perfect crystal, eV per atom": 0.098, "mean and largest size of an atom's moment, μB": [0.0, 0.14], "each cell's net moment and the sum of its atoms' moments' sizes, μB": [[0.3, 0.3]]}}, "the methods' range, as % of their mean": 8, "the relaxed cells, in PBEsol": {"density, g/cm³": 8.11, "the perfect crystal's density, g/cm³": 8.19, "swelling over the perfect crystal with as many sites, % by volume (unsure by 0.5 points or more)": 1.0, "the largest principal strain of any cell against the perfect crystal, at equal volumes, % (unsure by up to 2 points)": 0.8, "rms move of the atoms from their sites, Å": 0.11, "shortest and typical distance from an atom of the first element to the nearest of the second, Å": {"Si–Si": [2.46, 2.64], "Si–Ni": [2.25, 2.34], "Ni–Ni": [2.37, 2.42]}}, "the first cell": {"vectors, Å": [[-0.007, -10.364, -6.9], [-0.006, -6.933, 10.384], [-13.988, -0.01, 0.001]], "atoms, Å": [["Si", -10.5, -13.86, -0.02], ["Si", -10.52, -13.86, 3.48], ["Si", -10.53, -10.4, -3.46], ["Si", -10.49, -10.39, 0.04], ["Si", -10.59, -10.54, 3.49], ["Si", -8.76, -8.74, 3.46], ["Si", -10.51, -10.41, 6.95], ["Si", -10.54, -6.91, -3.42], ["Si", -10.52, -6.92, 0.02], ["Si", -10.77, -6.9, 3.44], ["Si", -8.95, -5.05, 3.34], ["Si", -10.57, -6.91, 6.9], ["Si", -10.53, -3.46, 0.03], ["Si", -10.53, -6.93, 10.36], ["Si", -7.01, -13.74, 0.17], ["Si", -7.19, -10.29, -3.34], ["Si", -6.98, -10.41, 0.04], ["Si", -6.89, -10.55, 3.53], ["Si", -7.14, -10.29, 6.93], ["Si", -7.11, -7.02, -3.46], ["Si", -5.13, -12.0, 6.98], ["Si", -6.97, -6.91, 0.02], ["Si", -6.87, -7.03, 3.37], ["Si", -7.02, -5.21, 5.32], ["Si", -5.14, -5.18, 3.33], ["Si", -7.02, -7.04, 7.05], ["Si", -6.98, -3.48, 0.02], ["Si", -7.12, -3.35, 3.38], ["Si", -5.24, -12.13, -3.33], ["Si", -7.14, -6.89, 10.26], ["Si", -5.28, -10.24, -5.24], ["Si", -3.46, -13.84, 0.03], ["Si", -3.48, -13.84, 3.49], ["Si", -3.43, -10.26, -3.46], ["Si", -1.83, -10.38, -1.59], ["Si", -1.88, -10.4, 1.67], ["Si", -3.61, -10.43, 3.64], ["Si", -3.34, -7.01, -3.43], ["Si", -3.46, -6.95, 0.0], ["Si", -3.34, -7.05, 3.45], ["Si", -3.58, -6.91, 6.82], ["Si", -1.52, -6.91, 8.62], ["Si", -3.48, -3.44, -0.02], ["Si", -3.17, -3.43, 3.45], ["Si", -3.45, -6.91, 10.33], ["Si", -13.99, -13.87, 3.46], ["Si", -13.86, -10.38, -3.56], ["Si", -13.76, -10.39, 0.02], ["Si", -13.93, -10.43, 3.59], ["Si", -0.03, -10.4, 6.96], ["Si", -13.99, -6.92, 3.47], ["Si", -13.98, -3.46, 0.0], ["Ni", -10.47, -12.14, 1.75], ["Ni", -8.74, -12.12, 0.04], ["Ni", -8.77, -13.86, 1.73], ["Ni", -10.51, -12.13, 5.21], ["Ni", -8.74, -12.15, 3.5], ["Ni", -8.77, -13.85, 5.24], ["Ni", -10.46, -8.63, -1.68], ["Ni", -8.8, -8.65, -3.43], ["Ni", -8.75, -10.36, -1.62], ["Ni", -10.48, -8.65, 1.85], ["Ni", -8.75, -8.59, 0.08], ["Ni", -8.75, -10.38, 1.82], ["Ni", -10.47, -8.64, 5.07], ["Ni", -8.76, -10.39, 5.13], ["Ni", -10.48, -8.69, 8.65], ["Ni", -8.8, -8.6, 6.87], ["Ni", -8.74, -3.47, -1.68], ["Ni", -10.48, -5.2, -1.66], ["Ni", -8.82, -12.1, 6.95], ["Ni", -8.73, -6.9, -1.71], ["Ni", -10.53, -5.22, 1.68], ["Ni", -8.66, -5.25, 0.03], ["Ni", -8.76, -6.92, 1.99], ["Ni", -10.49, -5.23, 5.16], ["Ni", -8.68, -6.85, 4.87], ["Ni", -10.5, -15.55, 1.71], ["Ni", -8.7, -5.29, 6.88], ["Ni", -8.81, -6.94, 8.63], ["Ni", -10.49, -1.73, 1.7], ["Ni", -8.72, -1.71, 0.01], ["Ni", -8.71, -3.43, 1.67], ["Ni", -10.54, -3.44, 3.44], ["Ni", -10.46, -12.13, -1.69], ["Ni", -8.77, -12.05, -3.43], ["Ni", -8.64, -3.55, 5.15], ["Ni", -10.5, -8.63, -5.16], ["Ni", -8.8, -15.56, 3.47], ["Ni", -8.78, -10.36, -5.18], ["Ni", -6.99, -12.09, 1.77], ["Ni", -5.24, -12.17, 0.0], ["Ni", -5.21, -13.86, 1.77], ["Ni", -7.0, -13.85, 3.51], ["Ni", -6.99, -12.13, 5.37], ["Ni", -5.23, -12.17, 3.53], ["Ni", -5.26, -13.83, 5.38], ["Ni", -7.0, -8.63, -1.68], ["Ni", -5.28, -8.76, -3.47], ["Ni", -5.29, -10.42, -1.77], ["Ni", -7.0, -8.68, 1.78], ["Ni", -5.26, -8.63, 0.0], ["Ni", -5.28, -10.4, 1.75], ["Ni", -7.04, -8.66, 5.13], ["Ni", -5.21, -8.69, 3.48], ["Ni", -5.3, -10.39, 5.29], ["Ni", -7.01, -8.7, 8.68], ["Ni", -5.29, -8.62, 6.92], ["Ni", -5.24, -3.42, -1.68], ["Ni", -6.97, -5.17, -1.85], ["Ni", -5.25, -6.9, -1.87], ["Ni", -6.99, -5.19, 1.9], ["Ni", -5.3, -5.21, 0.0], ["Ni", -5.2, -6.93, 1.75], ["Ni", -5.38, -6.84, 5.11], ["Ni", -7.02, -15.56, 1.74], ["Ni", -5.28, -5.16, 6.91], ["Ni", -5.3, -6.91, 8.64], ["Ni", -6.9, -1.57, 1.83], ["Ni", -5.24, -1.62, 0.03], ["Ni", -5.24, -3.42, 1.81], ["Ni", -7.01, -12.12, -1.72], ["Ni", -5.38, -3.57, 5.02], ["Ni", -7.01, -8.7, -5.19], ["Ni", -5.24, -15.59, 3.49], ["Ni", -3.52, -12.09, 1.78], ["Ni", -1.73, -12.06, 0.03], ["Ni", -1.79, -13.82, 1.77], ["Ni", -3.49, -12.16, 5.26], ["Ni", -1.77, -11.99, 3.47], ["Ni", -1.74, -13.85, 5.18], ["Ni", -3.53, -8.67, -1.73], ["Ni", -1.7, -8.74, -3.42], ["Ni", -3.54, -10.41, 0.0], ["Ni", -3.51, -8.69, 1.74], ["Ni", -1.73, -8.73, 0.02], ["Ni", -3.53, -8.63, 5.21], ["Ni", -1.76, -8.84, 3.46], ["Ni", -1.75, -10.39, 5.29], ["Ni", -3.48, -10.36, 6.97], ["Ni", -3.51, -8.53, 8.63], ["Ni", -1.78, -8.57, 6.95], ["Ni", -1.77, -3.44, -1.69], ["Ni", -3.51, -5.22, -1.71], ["Ni", -1.74, -5.2, -3.41], ["Ni", -1.76, -6.96, -1.69], ["Ni", -3.5, -5.17, 1.74], ["Ni", -1.76, -5.21, 0.0], ["Ni", -1.74, -6.97, 1.75], ["Ni", -3.54, -5.19, 5.07], ["Ni", -1.72, -5.22, 3.44], ["Ni", -1.76, -6.94, 5.15], ["Ni", -3.49, -15.67, 1.73], ["Ni", -1.8, -5.24, 6.91], ["Ni", -3.59, -1.62, 1.86], ["Ni", -1.8, -1.66, -0.03], ["Ni", -1.78, -3.41, 1.66], ["Ni", -3.55, -12.15, -1.77], ["Ni", -1.73, -11.93, -3.4], ["Ni", -1.75, -13.82, -1.67], ["Ni", -3.5, -8.63, -5.19], ["Ni", -1.78, -15.59, 3.45], ["Ni", -1.76, -10.35, -5.22], ["Ni", -14.0, -13.82, 0.0], ["Ni", -0.03, -12.01, 1.76], ["Ni", -12.21, -12.12, 0.02], ["Ni", -12.23, -13.82, 1.74], ["Ni", -0.01, -12.13, 5.21], ["Ni", -12.28, -12.16, 3.49], ["Ni", -12.25, -13.86, 5.22], ["Ni", -0.01, -8.79, -1.7], ["Ni", -12.23, -8.66, -3.43], ["Ni", -12.14, -10.39, -1.72], ["Ni", -0.04, -8.8, 1.74], ["Ni", -12.19, -8.67, 0.03], ["Ni", -12.18, -10.41, 1.78], ["Ni", -0.02, -8.66, 5.22], ["Ni", -12.32, -8.68, 3.47], ["Ni", -12.23, -10.4, 5.23], ["Ni", -13.96, -8.72, 8.64], ["Ni", -12.2, -8.68, 6.91], ["Ni", -12.22, -3.48, -1.73], ["Ni", -0.01, -6.94, -3.41], ["Ni", -0.01, -5.16, -1.71], ["Ni", -12.23, -5.19, -3.43], ["Ni", -12.23, -6.94, -1.7], ["Ni", -0.01, -6.95, -0.02], ["Ni", -0.03, -5.18, 1.7], ["Ni", -12.27, -5.2, 0.0], ["Ni", -12.3, -6.95, 1.71], ["Ni", -0.01, -5.2, 5.19], ["Ni", -12.3, -5.18, 3.44], ["Ni", -12.25, -6.94, 5.2], ["Ni", -13.96, -6.91, 6.92], ["Ni", -13.98, -15.51, 1.74], ["Ni", -12.23, -5.17, 6.9], ["Ni", -12.2, -6.94, 8.64], ["Ni", -0.01, -1.72, 1.69], ["Ni", -12.22, -1.74, -0.02], ["Ni", -12.26, -3.46, 1.71], ["Ni", -0.02, -3.42, 3.46], ["Ni", -0.03, -11.96, -1.7], ["Ni", -12.25, -12.08, -3.45], ["Ni", -12.26, -13.81, -1.72], ["Ni", -13.96, -6.93, 10.35], ["Ni", -13.98, -8.64, -5.2], ["Ni", -12.22, -15.55, 3.46], ["Ni", -12.2, -10.37, -5.2]]}, "notes_on_the_results": {"doubts": ["The perfect crystal should give zero, but gives 46 µΩ·cm in PBEsol, 35 µΩ·cm in r²SCAN and 48 µΩ·cm in LDA, as the fit can take low transitions between a crystal's own bands for scattering. So the method may not resolve this value, which could be much too high.", "The perfect crystal has few or slow carriers, which so few k-points sample poorly, so with few or weak defects the value may be off severalfold."]}, "run_times": ["relaxations with the learned potential PET-MAD, and not DFT, 4 runs (208 atoms): 19 to 38 s each on 4 vCPUs (Intel Xeon).", "PBEsol test for moments, in VASP, 4 runs (208 atoms): 2,266 to 4,662 s each on 32 vCPUs (AMD EPYC).", "PBEsol relaxation, in VASP, 4 runs (208 atoms): 561 to 11,935 s each on 32 vCPUs (AMD EPYC).", "r²SCAN single point with optical matrix elements, in VASP, 6 runs (208 atoms): 2,356 to 17,502 s each on 32 vCPUs (AMD EPYC, Intel Xeon).", "PBEsol single point with optical matrix elements, in VASP, 6 runs (208 atoms): 1,622 to 14,442 s each on 32 vCPUs (AMD EPYC, Intel Xeon).", "LDA single point with optical matrix elements, in VASP, 6 runs (208 atoms): 2,012 to 11,776 s each on 32 vCPUs (AMD EPYC, Intel Xeon)."]}